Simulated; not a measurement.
{"formula": "La2MnPd4Ge3", "space_group": "P-4m2", "property": "Bader charges", "method": {"name": "r²SCAN, with Bader's analysis of the density", "program": "our DFT code", "known_error": "In our tests on over 100 crystals, our DFT code's and VASP's mean charges of an element differed by 0.01 e in the median, and by about 0.3 e at most, in perchlorates, where our DFT code's match a calculation with all the electrons."}, "notes": ["Sites are numbered by element in the order of the structure's list, and are given only where an element's atoms differ by 0.05 e or more.", "A Bader charge is not an oxidation state: in a salt it's usually smaller, and in an alloy it also counts how the atoms share the space.", "Our own script averages the atoms' charges, and gives any maximum of the density on a bond between two like atoms of a non-metal or metalloid to those atoms.", "Electrons between the atoms, as in an electride, count as an atom's unless the density has a maximum there.", "The remaining notes are on the crystal's structure and ground state.", "r²SCAN can give a metal moments that are too large, or that the real one lacks, and can choose the wrong order."], "structure": {"cell": {"a": 4.368, "c": 10.249}, "sites": [["La", "2g", 0, 0.5, 0.2534], ["Mn", "1a", 0, 0, 0], ["Pd", "1c", 0.5, 0.5, 0.5], ["Pd", "1d", 0, 0, 0.5], ["Pd", "2g", 0, 0.5, 0.8697], ["Ge", "1b", 0.5, 0.5, 0], ["Ge", "2g", 0, 0.5, 0.6271]], "relaxed_in": "r²SCAN", "starting_structure": "a calculated one from the Alexandria database"}, "values": {"mean_charges_e": {"La": 1.59, "Mn": 0.66, "Pd": -0.84, "Ge": -0.16}, "charges_of_unlike_sites_e": {"Pd1": -0.62, "Pd2": -0.62, "Pd3": -1.06, "Ge1": -0.28, "Ge2": -0.11}, "mean_basin_volumes_Å3": {"La": 21.8, "Mn": 13.9, "Pd": 20.9, "Ge": 18.2}}, "ground_state": {"method": "r²SCAN", "program": "our DFT code", "energy_above_hull_meV_per_atom": 40, "magnetic_order": "antiferromagnetic"}, "run_times": {"this_property": ["Our DFT code, r²SCAN single point with Bader charges (20 atoms, 243 k-points, spin-polarised): 41 s on 16 vCPUs (AMD EPYC)."]}}